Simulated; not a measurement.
{"reaction": "[BiCl₄(H₂O)₂]⁻ + Cl⁻ ⇌ [BiCl₅(H₂O)]²⁻ + H₂O", "what": "Binding of Cl⁻, to give Bi(III) with 5 × chloride, at a net charge of −2", "ligand": {"name": "chloride", "as_a_neutral_molecule": "HCl", "SMILES_without_its_movable_protons,_and_with_its_donors_numbered": "[Cl-:1]"}, "about": "An equilibrium in water at 25 °C and infinite dilution, of the sort that decides what wet etches, cleans and polishes dissolve and keep in solution. A complex here has one central atom, and is given in its lowest form found, with whatever number of bound waters that has. Ions and ligands are crossed to fill series, so many of these species would really precipitate, polymerise or react further, or form too slowly to be seen, and none of that is considered.", "series": ["Binding of Cl⁻, to give M(III) with 5 × chloride, at a net charge of −2", "Binding of L, with a charge of −1, to give Bi(III) with 5 × L, at a net charge of −2", "Binding of Cl⁻, to give Bi(III) with n × chloride, at a net charge of +3 − n"], "method": {"solvent": "There are two models of the water, both inside a continuum. The fuller one gives each solute 12 explicit outer waters, beyond any that are bound to its centre. The other has no outer waters. The continuum has no hydrogen bonds, and hydrates small or highly charged ions too weakly, so without outer waters a reaction that neutralises charge is often too favourable by many powers of ten.", "structures": "The learned potential OrbMol-v2, with a cheap continuum and corrections from DFT, searched the number of bound waters, the donors, the protons' places, the shape and the conformation. The lowest forms were then relaxed in B3LYP-D4 by PySCF, in C-PCM water with SMD's radii, with def2-SVP on H to F, def2-TZVP on heavier atoms (less the main groups' f functions), and diffuse functions on N, chalcogens and halogens. They were ranked by their free energy in ωB97M-V, the main method, less 8 kJ/mol for each bound water, which is our estimate of its gain from outer waters. The lowest was given outer waters, as were any close second and any likely form with one or two more bound waters, which may last only among outer ones. The lowest of those was then taken, by that method and the potential's vibrations, or by DFT's own where those were in doubt. It's used in every method. The model with no outer waters uses the form from which that cluster was begun, which needn't be its own lowest. Except under its clusters, a species is described below as it is with no outer waters.", "outer_waters": "The learned potential searched about 250 arrangements of the outer waters on that form, and B3LYP-D4 relaxed the whole of the likeliest cluster in which the solute keeps its protons and ligands. Its vibrations are from one-sided differences of DFT's forces, less the potential's estimate of their anharmonic error. A solute X has the chemical potential of X(H₂O)₁₂, less that of (H₂O)₁₂ at a twelfth of the liquid's concentration. One minimum so stands for the liquid's many arrangements. Bound waters may come off as it relaxes, which leaves more than 12 outer ones, and those further ones are subtracted at water's own chemical potential. The solute's conformation isn't searched again among the waters, so it may keep an inner hydrogen bond that they would really open. A free ligand, or an ion with only water's ligands, usually has the mean of two or three independent searches. Any CCSD(T) value with outer waters is ωB97M-V's, plus what CCSD(T) changes in the reaction without them, in which each proton is for this counted as H₃O⁺ less H₂O. There is none if a species has another form among the waters.", "free_energies": "All methods share the terms for nuclear motion: a rigid rotor with B3LYP-D4's unscaled harmonic vibrations, from differences of its forces, with Grimme's free-rotor entropy for modes under about 100 cm⁻¹. Small imaginary wavenumbers, which waters' nearly free turns often give, count as real. The terms include the spin's multiplicity and the symmetry number, which for a complex and its clusters is that of its donors on the nearest ideal polyhedron, halved if it's chiral and its ligand isn't. A linear complex has the whole molecule's, if that is larger. Other forms, conformers and orbital degeneracy aren't counted. Solutes are at 1 mol/L, and water is the pure liquid.", "energies": "Final energies are single points by PySCF, in the def2-TZVPD basis with density fitting, in SMD's continuum of water at 25 °C, with SMD18's radii for Br and I and at least 2 Å for each metal. Elements past Kr have def2's scalar-relativistic core potentials, and there is no other relativity, no spin–orbit coupling and no counterpoise correction. The second continuum is C-PCM, with 1.2 times the van der Waals radii (1.32 Å for H, and at least 2.4 Å for metals) and no surface tensions. The values in a vacuum are on the same structures. There most ions with two or more negative charges don't bind their last electrons, which only the basis holds in. CCSD(T) is a composite estimate of its basis limit in a vacuum, with ωB97M-V's solvation energy added: Hartree–Fock in quadruple zeta, MP2's correlation extrapolated from triple and quadruple zeta (both by PySCF), and Psi4's DLPNO-CCSD(T) less its local MP2 in triple zeta, with its normal cut-offs, but for a tight one on pairs and looser ones on triples. The bases are jun-cc-pV(n+d)Z for H, B to F and Al to Cl, cc-pwCVnZ for the d block, and aug-cc-pwCVnZ less its highest diffuse shell for the heavier p block, with core potentials from Cu on. The d block's outer cores and the heavier p block's d shells are correlated, and other cores are frozen. On 14 small reactions of ours, the local approximation was 0.014 eV (0.6% of their mean size) from canonical CCSD(T) on average, and at most 0.04 eV (3%), and bound every complex a little too weakly.", "water": "With outer waters, a water molecule's chemical potential is the step from (H₂O)₁₂ to (H₂O)₁₃, by the means of about 16 searches of each. Without them, it's that of one molecule in the continuum, at 55.34 mol/L.", "properties": "Charges, spins and Wiberg's bond orders are of ωB97M-V's orbitals in SMD, in intrinsic atomic orbitals that are built on the free atoms' Hartree–Fock orbitals. The frontier levels are that calculation's too, where the lowest empty one is often a diffuse state, and the dipole is about the centre of mass.", "tests": "Of 464 species that were searched again with twice the starts, 13 came out over 14 kJ/mol lower with outer waters, which is 2.5 powers of ten in a constant, and 13 as much higher. The largest fall was 25 kJ/mol. Of 925 searches of outer waters on ions that had several, 1 ended over 25 kJ/mol above their middle one, or the lower of two. Such a stray is left out, but wouldn't be noticed in a complex with a ligand, which nearly always has only one. In 189 reactions with no outer waters, ωB97M-V/def2-QZVPPD was 2.9 kJ/mol from the main method on average (4.2% of their free energies' mean size). In 189 reactions with no outer waters, ωB97M-V by Psi4 was 0.9 kJ/mol from the main method on average (1.3% of their free energies' mean size).", "runs": "The runs below include those on rival forms, whose warnings needn't apply to the forms that are used."}, "results": [{"model": "with 12 outer waters", "equation": "[BiCl₄(H₂O)₂]⁻ + Cl⁻ ⇌ [BiCl₅(H₂O)]²⁻ + H₂O", "known_error": "Against 553 binding constants that were measured, or follow from measured constants, ωB97M-V's values with 12 outer waters were 2.5 powers of ten off on average (50% of their mean size), with a mean error of +1.8. The other methods' average misses were: PBE0-D3(BJ) 3.3, r²SCAN-D4 2.9, CCSD(T) 2.5 (on 131). Between like-charged cases that differ only in the ion or the ligand, the 2741 changes were off by 67% of their measured mean size, and 92% of the 1754 of a power of ten or more had the right sign. Within one oxidation state, the 2708 changes were off by 67% of their measured mean size, and 92% of the 1736 of a power of ten or more had the right sign. The check of ωB97M-V, whose marks were 2 powers of ten, 50% and 85%, was missed. For the 270 with a ligand that we class, like this one, as binding by one donor, the mean error was +0.3, with a standard deviation of 1.9. For the 12 with this case's charges, the mean error was −0.8, with a standard deviation of 2.0. For the 3 with this ion, the mean error was +3.4. For the 39 with this ligand, the mean error was −1.0, with a standard deviation of 2.0.", "scatter": "Independent searches of one solute's outer waters scatter by about 6 kJ/mol, which here is a standard deviation of about 1.5 in the value.", "log₁₀ K of binding": {"ωB97M-V": -1.2, "PBE0-D3(BJ)": -1.5, "r²SCAN-D4": -2.4, "CCSD(T)": -0.4}, "agreement": "The 4 methods agree in sign, and span 2.0, or 167% of ωB97M-V's value. They share the structures and the model of the water, whose errors aren't in that spread."}, {"model": "with no outer waters", "equation": "[BiCl₄(H₂O)₂]⁻ + Cl⁻ ⇌ [BiCl₅(H₂O)]²⁻ + H₂O", "known_error": "Against 553 binding constants that were measured, or follow from measured constants, ωB97M-V's values with no outer waters were 9.3 powers of ten off on average (185% of their mean size), with a mean error of +9.3. The other methods' average misses were: PBE0-D3(BJ) 10.0, r²SCAN-D4 10.1, LC-ωPBE-D3(BJ) 10.4, CCSD(T) 9.1 (on 188). Between like-charged cases that differ only in the ion or the ligand, the 2741 changes were off by 121% of their measured mean size, and 93% of the 1754 of a power of ten or more had the right sign. Within one oxidation state, the 2708 changes were off by 120% of their measured mean size, and 93% of the 1736 of a power of ten or more had the right sign. The check of ωB97M-V, whose marks were 2 powers of ten, 50% and 85%, was missed. For the 270 with a ligand that we class, like this one, as binding by one donor, the mean error was +6.9, with a standard deviation of 5.1. For the 12 with this case's charges, the mean error was +3.5, with a standard deviation of 5.4. For the 3 with this ion, the mean error was +9.9. For the 39 with this ligand, the mean error was +8.3, with a standard deviation of 4.2.", "log₁₀ K of binding": {"ωB97M-V": 4.9, "PBE0-D3(BJ)": 5.2, "r²SCAN-D4": 5.3, "LC-ωPBE-D3(BJ)": 4.9, "CCSD(T)": 5.7}, "agreement": "The 5 methods agree in sign, and span 0.8, or 16% of ωB97M-V's value. They share the structures and the model of the water, whose errors aren't in that spread.", "in_another_continuum": {"ωB97M-V in C-PCM": 4.1}}], "free_energy's_parts_kJ_per_mol": {"ωB97M-V energy in a vacuum": 165.9, "ωB97M-V SMD solvation": -194.5, "B3LYP-D4 nuclear motion, with spin and symmetry": 0.7, "total with no outer waters": -27.9, "ωB97M-V change to the model with outer waters": 34.8, "total with 12 outer waters": 6.9}, "species": [{"species": "[BiCl₄(H₂O)₂]⁻", "spin": "singlet", "coordination_number": 6, "shape": "octahedral", "opposite_each_other": ["Cl and Cl", "Cl and H₂O", "Cl and H₂O"], "bonds_to_the_centre": [{"donor": "Cl", "B3LYP-D4_lengths_Å": [2.634, 2.638, 2.735, 2.74], "ωB97M-V_bond_orders": [0.59, 0.58, 0.45, 0.45]}, {"donor": "H₂O", "B3LYP-D4_lengths_Å": [2.67, 2.678], "ωB97M-V_bond_orders": [0.15, 0.15]}], "ωB97M-V_charges_e": {"Bi": 1.38, "Cl, on average": -0.64, "H₂O, on average": 0.09}, "most_positive_proton": {"on": "O", "ωB97M-V_charge_e": 0.425, "B3LYP-D4_bond_length_Å": 0.972}, "ωB97M-V_levels_eV": {"highest filled": -8.899, "lowest empty": 0.598}, "ωB97M-V_dipole_D": 9.26, "ωB97M-V_SMD_solvation_energy_kJ_per_mol": -263.7, "CCSD_T1_diagnostic": 0.0112, "B3LYP-D4_zero_point_energy_kJ_per_mol": 130.8, "symmetry_number": 2, "searched": {"relaxations by the learned potential": 352, "constitutions ranked by DFT": 17, "forms that DFT began to relax": 9}, "other_forms": [{"form": "[BiCl₄(H₂O)]⁻", "spin": "singlet", "shape": "square pyramidal", "donors": {"Cl": 4, "H₂O": 1}, "free_energy_above_it_with_no_outer_waters_kJ_per_mol": {"ωB97M-V": -7.2, "PBE0-D3(BJ)": -7.0, "r²SCAN-D4": -3.1, "LC-ωPBE-D3(BJ)": -10.1}}, {"form": "[BiCl₄]⁻", "spin": "singlet", "shape": "seesaw", "donors": {"Cl": 4}, "free_energy_above_it_with_no_outer_waters_kJ_per_mol": {"ωB97M-V": -8.4, "PBE0-D3(BJ)": -9.3, "r²SCAN-D4": -1.9, "LC-ωPBE-D3(BJ)": -13.6}}], "forms_compared_with_outer_waters": {"about": "Each is from its own search, and as DFT left it. Their free energies are by ωB97M-V and the learned potential's vibrations, and are unsure by about 10 kJ/mol. ", "forms": [{"form": "[BiCl₄(H₂O)₂]⁻", "spin": "singlet", "shape": "octahedral", "donors": {"Cl": 4, "H₂O": 2}, "free_energy_kJ_per_mol": 0}, {"form": "[BiCl₄(H₂O)₃]⁻", "spin": "singlet", "shape": "pentagonal bipyramidal", "donors": {"Cl": 4, "H₂O": 3}, "free_energy_kJ_per_mol": 21}]}, "its_clusters_with_outer_waters": [{"hydrogen_bonds_given_to_the_outer_waters": 4, "hydrogen_bonds_taken_from_them": 10, "ωB97M-V_charge_on_them_e": -0.09, "B3LYP-D4_bonds_to_the_centre_Å": {"Cl": [2.735, 2.738, 2.762, 2.77], "H₂O": [2.478, 2.504]}, "ωB97M-V_chemical_potential_less_that_with_no_outer_waters_kJ_per_mol": -0.8}]}, {"species": "Cl⁻", "spin": "singlet", "ωB97M-V_most_negative_donor's_charge_e": -1.0, "ωB97M-V_levels_eV": {"highest filled": -8.9, "lowest empty": 2.17}, "ωB97M-V_dipole_D": 0.0, "ωB97M-V_SMD_solvation_energy_kJ_per_mol": -269.7, "CCSD_T1_diagnostic": 0.0066, "B3LYP-D4_zero_point_energy_kJ_per_mol": 0.0, "symmetry_number": 1, "its_clusters_with_outer_waters": [{"hydrogen_bonds_given_to_the_outer_waters": 0, "hydrogen_bonds_taken_from_them": 4, "ωB97M-V_charge_on_them_e": -0.25, "ωB97M-V_chemical_potential_less_that_with_no_outer_waters_kJ_per_mol": -32.2}, {"hydrogen_bonds_given_to_the_outer_waters": 0, "hydrogen_bonds_taken_from_them": 4, "ωB97M-V_charge_on_them_e": -0.27, "ωB97M-V_chemical_potential_less_that_with_no_outer_waters_kJ_per_mol": -30.5}, {"hydrogen_bonds_given_to_the_outer_waters": 0, "hydrogen_bonds_taken_from_them": 4, "ωB97M-V_charge_on_them_e": -0.26, "ωB97M-V_chemical_potential_less_that_with_no_outer_waters_kJ_per_mol": -31.9}]}, {"species": "[BiCl₅(H₂O)]²⁻", "spin": "singlet", "coordination_number": 6, "shape": "octahedral", "opposite_each_other": ["Cl and Cl", "Cl and Cl", "Cl and H₂O"], "bonds_to_the_centre": [{"donor": "Cl", "B3LYP-D4_lengths_Å": [2.655, 2.75, 2.757, 2.762, 2.767], "ωB97M-V_bond_orders": [0.56, 0.43, 0.43, 0.42, 0.42]}, {"donor": "H₂O", "B3LYP-D4_lengths_Å": [2.686], "ωB97M-V_bond_orders": [0.14]}], "ωB97M-V_charges_e": {"Bi": 1.33, "Cl, on average": -0.68, "H₂O": 0.09}, "most_positive_proton": {"on": "O", "ωB97M-V_charge_e": 0.424, "B3LYP-D4_bond_length_Å": 0.972}, "ωB97M-V_levels_eV": {"highest filled": -8.515, "lowest empty": 0.677}, "ωB97M-V_dipole_D": 7.67, "ωB97M-V_SMD_solvation_energy_kJ_per_mol": -697.1, "CCSD_T1_diagnostic": 0.0107, "B3LYP-D4_zero_point_energy_kJ_per_mol": 70.3, "symmetry_number": 4, "searched": {"relaxations by the learned potential": 352, "constitutions ranked by DFT": 11, "forms that DFT began to relax": 11}, "other_forms": [{"form": "[BiCl₅]²⁻", "spin": "singlet", "shape": "square pyramidal", "donors": {"Cl": 5}, "free_energy_above_it_with_no_outer_waters_kJ_per_mol": {"ωB97M-V": -4.2, "PBE0-D3(BJ)": -5.6, "r²SCAN-D4": -1.5, "LC-ωPBE-D3(BJ)": -7.0}}], "B3LYP-D4_harmonic_wavenumbers_cm⁻¹": "19 36 54 66 69 76 81 85 94 96 149 151 166 186 201 237 396 455 1570 3745 3823", "B3LYP-D4_atoms_Å": "Bi 0.000 0.000 0.000; Cl -0.413 2.688 0.455; Cl 2.429 0.024 1.070; Cl 0.887 0.579 -2.556; Cl -1.247 -0.579 2.381; Cl 0.092 -2.698 -0.581; O -2.493 -0.020 -1.001; H -2.866 -0.913 -0.919; H -2.447 0.140 -1.958", "its_clusters_with_outer_waters": [{"hydrogen_bonds_given_to_the_outer_waters": 2, "hydrogen_bonds_taken_from_them": 10, "ωB97M-V_charge_on_them_e": -0.33, "B3LYP-D4_bonds_to_the_centre_Å": {"Cl": [2.701, 2.715, 2.716, 2.817, 2.868], "H₂O": [2.515]}, "ωB97M-V_chemical_potential_less_that_with_no_outer_waters_kJ_per_mol": -6.6}], "the_first_cluster's_B3LYP-D4_atoms_Å": "Bi 0.000 0.000 0.000; Cl -0.621 2.566 0.636; Cl 2.300 0.187 1.403; Cl 1.128 0.947 -2.461; Cl -1.375 -0.862 2.176; Cl 0.622 -2.667 -0.658; O -2.228 0.008 -1.165; H -2.647 -0.843 -1.470; H -2.186 0.577 -1.979; O -5.295 -1.768 0.090; H -4.668 -2.378 0.546; H -4.985 -0.877 0.370; O -4.068 0.680 0.792; H -3.531 0.405 1.555; H -3.440 0.574 0.041; O 4.653 -1.741 -2.535; H 3.758 -1.898 -2.908; H 4.546 -0.903 -2.036; O 4.088 0.722 -1.222; H 3.717 0.529 -0.336; H 3.289 0.917 -1.753; O -3.912 -0.286 -4.295; H -4.750 0.186 -4.411; H -3.266 0.405 -4.029; O -2.194 -4.099 -1.205; H -1.305 -3.704 -1.099; H -2.705 -3.412 -1.692; O -3.302 -3.359 1.232; H -2.698 -2.653 1.535; H -2.887 -3.690 0.398; O 1.989 -2.007 -3.479; H 1.566 -2.387 -2.682; H 1.747 -1.062 -3.411; O -3.704 -2.017 -2.158; H -3.925 -1.460 -2.943; H -4.421 -1.902 -1.488; O -1.975 1.549 -3.380; H -1.008 1.444 -3.439; H -2.111 2.417 -2.919; O -2.240 3.786 -1.855; H -1.787 3.439 -1.057; H -3.156 3.934 -1.573; O 5.795 2.916 -1.209; H 5.309 3.645 -0.796; H 5.166 2.157 -1.192"}], "run_times": ["a search by a learned potential (OrbMol-v2, with a cheap continuum), with single points by B3LYP-D4 in C-PCM water in PySCF, 3 runs (3 to 17 atoms): 18 to 149 s each on 8 vCPUs (AMD EPYC, Intel Xeon).", "relaxation of the likeliest forms by B3LYP-D4 in C-PCM water, in PySCF, 3 runs (12 to 17 atoms): 111 to 611 s each on 8 vCPUs (AMD EPYC, Intel Xeon).", "a search by a learned potential (OrbMol-v2, with a cheap continuum), with single points and forces by B3LYP-D4 in C-PCM water in PySCF, 2 runs (15 to 17 atoms): 200 to 234 s each on 8 vCPUs (AMD EPYC).", "relaxation of the likeliest forms by B3LYP-D4 in C-PCM water, in PySCF (3 atoms): 17 s on 4 vCPUs (AMD EPYC).", "vibrations by B3LYP-D4 in C-PCM water, in PySCF, 4 runs (3 to 8 atoms): 5 to 207 s each on 4 vCPUs (AMD EPYC).", "def2-TZVPD single points in PySCF, in four functionals in SMD water, and in ωB97M-V also in C-PCM and a vacuum, 9 runs (1 to 17 atoms): 9 to 428 s each on 4 vCPUs (AMD EPYC).", "vibrations by B3LYP-D4 in C-PCM water, in PySCF, 2 runs (9 to 11 atoms): 130 to 171 s each on 16 vCPUs (AMD EPYC).", "a search for forms with more bound waters by a learned potential (OrbMol-v2, with a cheap continuum), with single points by B3LYP-D4 in C-PCM water in PySCF, 2 runs (15 to 17 atoms): 68 to 79 s each on 8 vCPUs (AMD EPYC).", "a search of outer waters by a learned potential (OrbMol-v2, with a cheap continuum), 9 runs (37 to 50 atoms): 319 to 689 s each on 32 vCPUs (AMD EPYC, Intel Xeon).", "relaxation with outer waters by B3LYP-D4 in C-PCM water, in PySCF, 9 runs (37 to 50 atoms): 310 to 1,585 s each on 16 vCPUs (AMD EPYC, Intel Xeon).", "def2-TZVPD single points in PySCF, in three functionals in SMD water, 5 runs (42 to 50 atoms): 684 to 1,201 s each on 16 vCPUs (AMD EPYC, Intel Xeon).", "vibrations with outer waters by B3LYP-D4 in C-PCM water, in PySCF, 7 runs (37 to 47 atoms): 642 to 1,811 s each on 32 vCPUs (AMD EPYC, Intel Xeon).", "single point by B3LYP-D4 in C-PCM water, in PySCF (1 atoms): 11 s on 4 vCPUs (AMD EPYC).", "def2-TZVPD single points in PySCF, in three functionals in SMD water, 3 runs (37 atoms): 535 to 639 s each on 8 vCPUs (AMD EPYC, Intel Xeon)."]}